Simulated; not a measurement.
{"series": "The residual resistivity of RhAl (CsCl type) with Rh on sites of Al", "what_changes": "their number", "about": "These values are gathered from the members' own records, and the series may have further members that aren't given here. A pair of members is compared in the methods that have both. The methods disagree on it if two put it in opposite orders, each by more than any stated margin, and it's otherwise too close to tell if one is within that margin. Signs are counted likewise. A percentage is null where the mean size is within the margin. Agreement between methods doesn't show that they're right.", "quantities": [{"quantity": "the residual resistivity, in µΩ·cm", "methods_and_checks": ["The Kubo–Greenwood formula on plane-wave DFT in VASP, with our own extrapolation from an added scattering rate η to none, in three random supercells of about 200 sites, with their atoms at rest after relaxations by a learned potential and then PBEsol. The cells' scatter leaves a value unsure by several per cent or more, in all the methods alike, so close members' order is unsure. We didn't calculate whether a crystal would hold so much disorder. We compared about 680 of our results with about 3 defects for each 100 sites, in PBEsol, with the dilute limit by another method and program, which they needn't match exactly. In hosts with ample carriers, about 530 defects with no spin gave a median of 0.99 times that limit, with four fifths between 0.78 and 1.22 times, and all between 0.3 and 2.5. Another 70 weak scatterers, whose limit is under 5 µΩ·cm, gave 0.8 to 2.3 times, and 34 that were run with spin 0.2 to 1.9. In semimetals and other hosts with few carriers, 46 gave 0.1 to 3.3 times. That leaves out the cases that we call unresolved and ten whose guests lay in another place, and no larger amount was compared. The functionals share these errors, so their spread is no bound on them. This method narrowly passed its lab check on crystals. r²SCAN (or PBEsol, for three with moments) was off by a factor of 1.32 on average, where our limit for passing is 1.35, against the measured residual resistivities of 21 crystals with 2 to 26% of vacancies or solutes. It gave 0.6 to 1.3 times the measured value, but 3.5 times for one nitride whose perfect crystal is unstable. It put in the right order all ten pairs that differ only in amount, and whose measured values differ by over 20%. None had interstitials or exchanged atoms, and none was of NiAl, TiN, Ru, Mo, Rh or Ir."], "members": [{"member": "2.8 for each 100 of all its sites, which is 6% of its Al sites", "note": "In r²SCAN a higher range of η moves the value by over 20%.", "r²SCAN": 122.0, "PBEsol": 119.0, "LDA": 117.0}, {"member": "6.1 for each 100 of all its sites, which is 12% of its Al sites", "r²SCAN": 175.0, "PBEsol": 173.0, "LDA": 172.0}, {"member": "11.8 for each 100 of all its sites, which is 24% of its Al sites", "note": "A cell changed its shape by 4%, which a film's surroundings might not allow.", "r²SCAN": 165.0, "PBEsol": 159.0, "LDA": 158.0}], "agreement": {"margin": 2.0, "all methods": {"on_each_member's_sign": {"agree": 3, "disagree": 0}, "on_each_pair's_order": {"agree": 3, "disagree": 0}}, "PBEsol against r²SCAN": {"on_each_member's_sign": {"agree": 3, "disagree": 0}, "on_each_pair's_order": {"agree": 3, "disagree": 0}, "mean_difference": -3.67, "mean_absolute_difference_as_percent_of_the_mean_size": 2.4, "mean_absolute_difference_in_changes_between_members_as_percent_of_their_mean_size": 7.5}, "LDA against r²SCAN": {"on_each_member's_sign": {"agree": 3, "disagree": 0}, "on_each_pair's_order": {"agree": 3, "disagree": 0}, "mean_difference": -5.0, "mean_absolute_difference_as_percent_of_the_mean_size": 3.2, "mean_absolute_difference_in_changes_between_members_as_percent_of_their_mean_size": 7.5}}}]}